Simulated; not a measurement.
{"formula": "Mo2Ir3B5", "space_group": "Imm2", "property": "surface energy and work function", "of": {"face": "(0 3 1)", "terminations": ["Ir, with B at 0.64 Å, Ir at 0.75 Å, B at 0.89 Å, Ir at 1.52 Å and 2 B at 1.98 Å beneath it as cut", "B, with Mo at 0.32 Å beneath it as cut"]}, "method": {"name": "r²SCAN on a slab", "program": "dft", "known_error": "In our r²SCAN tests, work functions were 0.2 eV too low on average and up to 0.7 (37 faces of 16 crystals), and five elements' mean surface energies within 21% of measurement; compounds' are untested."}, "notes": ["The surface stress is rough: in our test on one face of a metal, it went from 0.8 to 1.9 N/m with the mesh and the thickness.", "The cut breaks 19.8 Mo–Ir (2.78 to 2.90 Å), 13.2 Mo–B (2.21 to 2.86 Å), 9.9 Ir–B (2.19 Å), 9.9 Ir–Ir (2.77 to 2.94 Å) and 3.3 B–B (1.87 Å) bonds per nm², for the two new faces together.", "The slab's two sides differ, so its energy and stress are their means, and any pair of numbers is in the order of the terminations.", "The slab is bare and stoichiometric. A learned potential (PET-OMat) chose its cut and starting positions, from which r²SCAN relaxed it, with its middle held. A reconstruction may have been missed, and no other thickness was tried.", "The values leave out spin–orbit coupling."], "values": {"mean_surface_energy_J_per_m2": 3.25, "work_function_eV": [5.01, 4.42], "mean_tensile_surface_stress_averaged_over_directions_N_per_m": 1.8, "outer_atoms_move_out_from_slab_middle_A": [{"Ir": -0.13}, {"B": -0.03}]}, "structure": {"cell": {"a": 2.884, "b": 15.646, "c": 4.699}, "sites": [["Mo", "4d", 0, 0.3484, 0], ["Ir", "2a", 0, 0, 0.4976], ["Ir", "4d", 0, 0.0941, -0.0009], ["B", "2b", 0, 0.5, 0.3402], ["B", "4d", 0, 0.2202, 0.1979], ["B", "4d", 0, 0.2211, 0.8007]], "relaxed_in": "r²SCAN", "starting_structure": "a calculated one, made by putting other elements into a structure from the Materials Project or the Crystallography Open Database and relaxing it with the learned potential PET-OMat", "slab": {"atoms": 30, "thickness_A": 10.5, "surface_cell": {"a": 2.88, "b": 10.63, "gamma": 82.2}}}, "ground_state": {"method": "r²SCAN", "program": "dft", "energy_above_hull_meV_per_atom": 0, "magnetic_order": "none"}, "notes_on_the_results": {"notes": ["Another cut of this face gives 3.21 J/m², as the mean of its two sides."]}, "run_times": {"this_property": ["The learned potential PET-OMat, first guess at the structure, which DFT may not use (10 atoms): 8 s on 4 vCPUs (AMD EPYC).", "The learned potential PET-OMat, screening and relaxations of candidate slabs, 4 runs (at most 112 atoms): from 36 s (1 face) to 5.3 min (13 faces) on 16 vCPUs, summing to 8.4 min.", "r²SCAN relaxation in a fixed cell, 6 runs (cell with vacuum): from 22 s (20 atoms, 104 k-points, 6 steps) to 2.4 min (30 atoms, 65 k-points, 8 steps) on 16 vCPUs, summing to 9.0 min.", "r²SCAN single point, 10 runs: from 21 s (20 atoms, 228 k-points, cell with vacuum) to 86 s (30 atoms, 114 k-points, cell with vacuum) on 16 vCPUs, summing to 9.1 min.", "Together these used 7.1 vCPU-hours.", "These runs were for 6 cuts of its faces together."]}}